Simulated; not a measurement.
{"formula": "Y4GeCBi", "space_group": "Cmcm", "property": "electric field gradients and quadrupole couplings", "method": {"name": "r²SCAN", "program": "dft", "known_error": "In our tests on 74 crystals, 83 quadrupole couplings of various elements lay typically 10% from the measured ones, and within 25% four times in five, though small ones can be far off."}, "notes": ["The gradients are for atoms at rest. Vzz is the tensor's principal value of largest size. A coupling is the size of eQVzz/h, for the isotope's tabulated quadrupole moment Q (Stone, IAEA, INDC(NDS)-0833, 2021, and for Bi arXiv:2503.19488). A site's number counts its element's sites in the structure's order. The gradients are calculated with harder PAW data than usual, which can change the gradients at elements other than Bi by about a tenth.", "Spin–orbit coupling is left out, which can move the gradients at and beside Bi. In our tests it moved some heavy elements' by next to nothing, and Bi's in Bi₂Se₃ by over half."], "caution": "Some of these results are doubtful; see the notes after them.", "structure": {"cell": {"a": 6.737, "b": 15.532, "c": 6.753}, "sites": [["Y", "4c", 0, 0.0827, 0.25], ["Y", "4c", 0, 0.4057, 0.25], ["Y", "8d", 0.25, 0.25, 0], ["Ge", "4c", 0, 0.8861, 0.25], ["C", "4c", 0, 0.2468, 0.25], ["Bi", "4c", 0, 0.6048, 0.25]], "relaxed_in": "r²SCAN", "starting_structure": "a calculated one from the Alexandria database"}, "values": {"sites": {"Y1": {"Vzz_1e21_V_per_m2": -13.2, "asymmetry": 0.15}, "Y2": {"Vzz_1e21_V_per_m2": -13.0, "asymmetry": 0.18}, "Y3": {"Vzz_1e21_V_per_m2": -25.3, "asymmetry": 0.19}, "Ge": {"Vzz_1e21_V_per_m2": -5.62, "asymmetry": 0.03, "isotope": "73Ge", "quadrupole_coupling_size_MHz": 26.6, "highest_NQR_line_MHz": 4.44}, "C": {"Vzz_1e21_V_per_m2": 0.87, "asymmetry": 0.03}, "Bi": {"Vzz_1e21_V_per_m2": -22.0, "asymmetry": 0.17, "Vzz_axis": "along b (towards a neighbouring Y)", "isotope": "209Bi", "quadrupole_coupling_size_MHz": 225, "highest_NQR_line_MHz": 37.4}}}, "ground_state": {"method": "r²SCAN", "program": "dft", "energy_above_hull_meV_per_atom": 30, "magnetic_order": "none"}, "notes_on_the_results": {"notes": ["By Löwdin's projections, Bi's p orbital along the axis of Vzz holds 1.35 electrons, and the two across it 1.29 each on average. These counts move charge from anions to cations, so they compare only between sites with like neighbours, and to about 0.03 electron. In our tests an imbalance of under 0.2 electron followed the gradient poorly.", "At Y1, Y2, Y3, Ge and C, a coarser mesh of k-points may change the gradient by up to a quarter, or by 0.04 × 10²¹ V/m² where it is small."]}, "run_times": {"this_property": ["r²SCAN single point with electric field gradients, 2 runs (14 atoms, 800 eV cutoff): 34 s (288 k-points) and 1.7 min (560 k-points) on 16 vCPUs (AMD EPYC).", "r²SCAN single point (14 atoms, 288 k-points): 23 s on 16 vCPUs (AMD EPYC).", "Together these used 42 vCPU-minutes."]}}